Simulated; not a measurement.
{"formula": "RbCr3O5", "space_group": "C2/m", "property": "relaxed structure and formation energy", "method": {"name": "r²SCAN+U (U = 1 eV on Cr)", "program": "dft", "known_error": "On oxides and halides with a U in our tests, it missed measured formation enthalpies by 0.03 eV per atom and volumes by 1% on average. Its competing phases and elements may have used any of our builds. Put on one zero, their energies agreed within 0.13 meV per atom in nine of ten, but about one magnetic run in fifty ended in another state."}, "notes": ["A learned potential took the relaxation's first steps, and DFT finished it. No distortion of lower symmetry was looked for, except any that an order of spins or orbitals brings, so the crystal may be unstable against one.", "The hull is built from a list of measured and predicted phases of these elements, in the same method. Most of those were relaxed by a learned potential and then loosely by DFT, which in a few left the potential's cell as it was.", "The energies of the metals with a U, and of O₂, F₂ and Cl₂, each have a shift that is fitted to measured formation enthalpies.", "A label such as Cr1 counts that element's sites, in the structure's order.", "The formation energy is relative to bcc Rb, Cr's fitted energy and O₂'s fitted energy.", "Our list of phases has no other structure of this formula, so none was compared.", "In our tests on oxides, the gap in r²SCAN with a U missed measured ones by 0.5 eV on average, and was about as often too wide as too narrow.", "r²SCAN+U can choose the wrong magnetic order, or give one to a crystal that really has none."], "caution": "Some of these results are doubtful; see the notes after them.", "structure": {"cell": {"a": 16.671, "b": 2.997, "c": 10.117, "beta": 123.45}, "sites": [["Rb", "4i", 0.2457, 0, 0.3273], ["Cr", "2a", 0, 0, 0], ["Cr", "2c", 0, 0, 0.5], ["Cr", "4i", 0.3376, 0, 0.1092], ["Cr", "4i", 0.4778, 0, 0.7259], ["O", "4i", 0.0708, 0, 0.8856], ["O", "4i", 0.0888, 0, 0.4185], ["O", "4i", 0.2352, 0, 0.8847], ["O", "4i", 0.4237, 0, 0.8523], ["O", "4i", 0.433, 0, 0.3479]], "relaxed_in": "r²SCAN+U (U = 1 eV on Cr)", "before_relaxation": {"source": "a guess, made by putting other elements into another crystal's structure, and relaxing or resizing it with learned potentials", "space_group": "C2/m", "cell": {"a": 16.86, "b": 2.987, "c": 10.186, "beta": 123.91}, "sites": [["Rb", "4i", 0.2457, 0, 0.3257], ["Cr", "2a", 0, 0, 0], ["Cr", "2c", 0, 0, 0.5], ["Cr", "4i", 0.3373, 0, 0.1092], ["Cr", "4i", 0.4757, 0, 0.7242], ["O", "4i", 0.0708, 0, 0.8862], ["O", "4i", 0.0887, 0, 0.4209], ["O", "4i", 0.2343, 0, 0.8838], ["O", "4i", 0.4241, 0, 0.8515], ["O", "4i", 0.4345, 0, 0.3465]]}}, "values": {"formation_energy_eV_per_atom": -2.261, "energy_above_hull_meV_per_atom": 0, "band_gap_eV": 2.52, "gap_is_direct": false, "least_direct_gap_eV": 2.64, "density_g_per_cm3": 5.06, "volume_Å3_per_atom": 11.72, "magnetic_order": "ferrimagnetic", "kind_of_order_is_decided_in_this_method": true, "net_moment_μB_per_formula_unit": 3.0, "dimensions_of_bonding": 3, "is_polar": false, "nearest_neighbours_Å": {"Cr–O": 1.93, "Rb–O": 2.78}, "neighbours": {"Rb": "8 O at 2.78 to 3.22 Å and 2 Rb at 3.00 Å [1 more O at 3.76 Å]", "Cr1 and Cr2": "6 O at 1.99 to 2.06 Å [CrO₆ octahedron, angles 82 to 98°]", "Cr3 and Cr4": "6 O at 1.93 to 2.12 Å and 1 Cr at 2.57 Å [CrO₆ octahedron, uneven bonds, angles 83 to 102°]", "O1": "5 Cr (1 at 2.06 and 4 at 2.12 Å)", "O2": "3 Cr (2 at 1.96 and 1 at 2.05 Å) and 3 Rb (2 at 2.94 and 1 at 3.22 Å)", "O3": "3 Cr at 1.95 Å and 2 Rb at 2.78 Å", "O4": "3 Cr (1 at 1.93 and 2 at 2.00 Å) and 2 Rb at 2.80 Å", "O5": "4 Cr (2 at 1.99, 1 at 2.00 and 1 at 2.03 Å) and 1 Rb at 3.01 Å"}, "shortest_distances_of_other_pairs_Å": {"Rb–Cr": 3.31}, "lowest_mixture_of_other_formulas": [{"formula": "RbCr5O8", "space_group": "C2/m", "share_of_atoms": 0.873, "formation_energy_eV_per_atom": -2.29, "structure_is_from": "OQMD"}, {"formula": "Rb6Cr2O7", "space_group": "P2_1/c", "share_of_atoms": 0.122, "formation_energy_eV_per_atom": -1.89, "structure_is_by_analogy": true}, {"formula": "Cr", "share_of_atoms": 0.005}], "energy_above_that_mixture_meV_per_atom": -32}, "notes_on_the_results": {"notes": ["Through their 6 O, Cr1 and Cr2 each share edges with 6 Cr, and corners with 4 Cr (Cr–O–Cr 128 to 131°). Through its 6 O, Cr3 shares a face with 1 Cr, edges with 4 Cr, and corners with 6 Cr (Cr–O–Cr 128 to 137°). Through its 6 O, Cr4 shares a face with 1 Cr, edges with 6 Cr, and corners with 2 Cr (Cr–O–Cr 137°). That count leaves out Rb.", "The relaxed crystal is itself among the listed phases, one built by analogy with a form of RbCr₃S₅.", "The lowest calculated mixture of competing phases rests on the fitted energy of Cr, with which that metal's compounds are usually off by 0.1 eV for each of its atoms, and seldom by over 0.3. Alloys and other metal-rich compounds of Cr are left out in r²SCAN+U, and one of them might lower the mixture.", "Occupations of the d shells' natural orbitals, out of 1 for each spin, with U = 1 eV on Cr: Cr1, majority 0.98 × 3, 0.32, 0.30 and minority 0.26, 0.21, 0.10, 0.08 × 2; Cr2, majority 0.98 × 3, 0.32, 0.30 and minority 0.24, 0.23, 0.09 × 2, 0.08; Cr3, majority 0.98 × 2, 0.97, 0.33, 0.32 and minority 0.24, 0.23, 0.11, 0.09, 0.08; Cr4, majority 0.98 × 2, 0.97, 0.33, 0.30 and minority 0.25, 0.23, 0.12, 0.10 × 2.", "The band gap runs from the top of the valence bands at Γ in the minority spin to the bottom of the conduction bands at a point near k = (1, 0.43, 0) in the other. The least direct gap within one spin lies at a point near k = (1, 0.47, 0). Here k is in the reciprocal axes of the conventional cell."]}, "run_times": {"relaxation_and_ground_state": ["The learned potential PET-OMat, first guess at the structure, which DFT may not use (18 atoms): 9 s on 4 vCPUs (Intel Xeon).", "r²SCAN+U single point, 23 runs (18 atoms): from 17 s (48 k-points, light settings) to 40 s (48 k-points, spin-polarised, light settings) on 4 vCPUs (Intel Xeon), summing to 11 min.", "r²SCAN+U single point, 18 runs (spin-polarised): from 10 s (36 atoms, 24 k-points, light settings) to 28 s (18 atoms, 216 k-points) on 16 vCPUs (Intel Xeon), summing to 4.7 min.", "r²SCAN+U relaxation, 5 runs (spin-polarised, 6 steps): from 15 s (18 atoms, 48 k-points) to 48 s (36 atoms, 24 k-points) on 16 vCPUs (Intel Xeon), summing to 2.4 min.", "r²SCAN+U single point with band energies, 3 runs (18 atoms, 216 k-points, spin-polarised): from 19 s (bands at 15 k-points) to 55 s (bands at 116 k-points) on 16 vCPUs (Intel Xeon), summing to 98 s.", "Together these used 3.0 vCPU-hours."]}}